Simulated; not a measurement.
{"reaction": "GeCl3(NHiPr) → GeCl3(NH2) + propene", "what": "Loss of an alkene from NHiPr in trichloro(isopropylamino)germane, in the gas", "ligands": {"NHiPr": "isopropylamido", "NH2": "amido"}, "about": "Each species is calculated as one uncharged molecule in vacuum, in its lowest form found, whatever its form in a real solid, liquid or vapour. Molecules are chosen to fill series, and some have never been made.", "series": ["Loss of an alkene from NHiPr in MCl3(NHiPr), in the gas", "Loss of an alkene from X in GeCl3X, in the gas"], "method": {"program": "The DFT code, in Gaussian basis sets, with all electrons and scalar relativity (X2C).", "structures": "Shapes, conformers and spins were searched with the learned potential OrbMol-v2. The lowest few of each spin were then relaxed in PBE0-D3(BJ), which also gave the harmonic vibrations. That used x2c-TZVPPall on C and H, and the energies' basis on other atoms.", "energies": "Single points on those structures, each with a search for lower electronic states, in x2c-TZVPPall (quadruple zeta from K on) with added diffuse functions, and with no counterpoise correction. Open shells are unrestricted, and so is a singlet where that lowers it. Each species has the spin that is lowest in ωB97M-V, which is the main method. ωB97M(2) is a double hybrid.", "CCSD(T)": "On restricted Hartree–Fock orbitals, in x2c-TZVPPall, plus MP2's change on going to x2c-QZVPPall with added diffuse functions. Hf to Hg instead have cc-pwCVTZ-PP and cc-pwCVQZ-PP, with core potentials. The valence is correlated, with any shells just under it, and the rest is frozen. It isn't extrapolated to a complete basis.", "thermal_terms": "An ideal gas at 1 bar, of rigid rotors with PBE0-D3(BJ)'s unscaled harmonic vibrations. The entropy of modes under about 100 cm⁻¹ is damped by Grimme's formula. Only one conformer counts, so entropies and free energies of floppy molecules are rough. All the methods share these terms, and the spin–orbit shift.", "charges_and_bond_orders": "Intrinsic charges and spin populations come from the DFT code's own form of intrinsic atomic orbitals, and bond orders are Wiberg–Mayer indices in similar orbitals.", "spin_orbit_coupling": "Only degenerate radicals' first-order lowering is counted, from their PBE0 orbitals, or for a free atom from the DFT code's built-in PBE atom."}, "check_against_measurements": "This kind of step is unchecked, as the check had no such case. On 16 measured enthalpies of reductive elimination (of H2, CH4, SiH4 or a halogen, mostly from groups 13 and 14), ωB97M-V is off by a mean of 11 kJ/mol (3.7%), and passes the marks that were set beforehand.", "check_of_the_search": "Of 139 random reactions that were searched again, with 2.5 times the effort and other random starts, 0 of 263 species and 2 of 32 saddles came out over 4 kJ/mol lower. The largest fall in a barrier was 41 kJ/mol (13%). The reaction enthalpies moved by a mean of 0.1 kJ/mol (0.04%). That leaves out 1 whose repeat hadn't ended.", "products_less_reactants": {"enthalpy_at_298_K_kJ_per_mol": {"ωB97M-V": 71.5, "PBE0-D3(BJ)": 81.8, "r²SCAN-D4": 72.7, "ωB97M(2)": 74.8, "CCSD(T)": 70.9}, "agreement": "The 5 values agree on its sign. They span 11 kJ/mol, or 15% of ωB97M-V's.", "its_parts_kJ_per_mol": {"ωB97M-V electronic energy": 82.5, "spin–orbit shift": 0.0, "PBE0-D3(BJ) zero-point energy": -13.5, "heating to 298 K": 2.5}, "PBE0-D3(BJ)_entropy_at_298_K_J_per_mol_K": 182, "ωB97M-V_Gibbs_energy_at_1_bar_kJ_per_mol": {"298 K": 17, "500 K": -22, "700 K": -60}, "D3(BJ)_dispersion's_part_of_PBE0's_value_kJ_per_mol": 14.4}, "barrier": {"path": "One step, in the reactant's spin, in which a hydrogen moves from the alkyl group's second carbon to the ligand's donor atom, whose bond to that group breaks. No other mechanism was searched, and one may be faster.", "search": "It's the lowest found in 16 tries with the learned potential OrbMol-v2, refined in PBE0-D3(BJ). Only the potential's own saddle, which lies close by, was followed downhill to both sides.", "check_against_measurements": "This kind of step is unchecked, as the check had no such case. A check on 9 measured activation energies (of β-hydride elimination from alkyls of B, Al and Ga, and of the decay of SiH4, Si2H6 and GeH4) missed its marks, as only 5 gave a saddle in PBE0. With ωB97M-V added for such saddles, 9 of the same cases give one, and ωB97M-V is off by a mean of 10 kJ/mol (6.3%), and most on Si2H6, whose saddle lies under its products. Its changes between like molecules are 83% off, and too few are clear for a verdict.", "from_the_separate_reactants_to_the_saddle_without_tunnelling": {"enthalpy_at_298_K_kJ_per_mol": {"ωB97M-V": 285.4, "PBE0-D3(BJ)": 274.0, "r²SCAN-D4": 254.1, "ωB97M(2)": 288.3, "CCSD(T)": 288.2}, "agreement": "The 5 values agree on its sign. They span 34 kJ/mol, or 12% of ωB97M-V's.", "its_parts_kJ_per_mol": {"ωB97M-V electronic energy": 307.9, "spin–orbit shift": 0.0, "PBE0-D3(BJ) zero-point energy": -23.3, "heating to 298 K": 0.8}, "PBE0-D3(BJ)_entropy_at_298_K_J_per_mol_K": 4, "ωB97M-V_Gibbs_energy_at_1_bar_kJ_per_mol": {"298 K": 284, "500 K": 283, "700 K": 282}, "D3(BJ)_dispersion's_part_of_PBE0's_value_kJ_per_mol": -1.2}, "saddle_in_PBE0-D3(BJ)": {"imaginary_wavenumber_cm⁻¹": 1606, "breaking": [{"bond": "C–H", "length_Å": 1.283, "order": 0.49}, {"bond": "N–C", "length_Å": 2.222, "order": 0.36}], "forming": [{"bond": "N–H", "length_Å": 1.473, "order": 0.3}], "moving_hydrogen's_intrinsic_charge_e": 0.31, "centre's_intrinsic_charge_e": 1.09, "atoms_Å": "Ge 0.000 0.000 0.000; Cl -1.139 -1.094 1.466; Cl 1.447 -1.393 -0.747; Cl -1.354 0.425 -1.608; C 3.326 1.910 1.344; C 2.449 1.325 2.273; C 2.489 -0.104 2.637; N 0.885 1.387 0.696; H 4.125 1.293 0.947; H 3.529 2.972 1.427; H 2.298 1.786 0.586; H 1.839 1.971 2.894; H 1.523 -0.478 2.969; H 2.865 -0.717 1.819; H 3.196 -0.197 3.472; H 0.241 2.168 0.821"}}, "rates": {"method": "Transition-state theory for this one path, with no tunnelling or recrossing. It's capped where the step or its reverse would outrun the collisions of hard spheres 5 Å across. It's the forward rate alone, in the high-pressure limit, so a small molecule at a reactor's pressure can be far slower, and a surface far faster. The rates aren't checked against measurements, and an error of 10 kJ/mol changes one 8-fold at 300 °C. The methods share their entropies, whose error can be tenfold too, and isn't in the spread.", "200 °C": {"log10_of_the_rate_per_s": {"ωB97M-V": -18.3, "PBE0-D3(BJ)": -17.1, "r²SCAN-D4": -14.9, "ωB97M(2)": -18.6, "CCSD(T)": -18.6}, "spread_across_methods_in_powers_of_ten": 3.8, "in_ωB97M-V": {"set_by": "the saddle", "ΔH_kJ_per_mol": 286, "log10_of_the_prefactor_of_exp(−ΔH/RT)_per_s": 13.3}}, "300 °C": {"log10_of_the_rate_per_s": {"ωB97M-V": -12.7, "PBE0-D3(BJ)": -11.7, "r²SCAN-D4": -9.9, "ωB97M(2)": -13.0, "CCSD(T)": -13.0}, "spread_across_methods_in_powers_of_ten": 3.1, "in_ωB97M-V": {"set_by": "the saddle", "ΔH_kJ_per_mol": 287, "log10_of_the_prefactor_of_exp(−ΔH/RT)_per_s": 13.4}}, "400 °C": {"log10_of_the_rate_per_s": {"ωB97M-V": -8.8, "PBE0-D3(BJ)": -7.9, "r²SCAN-D4": -6.4, "ωB97M(2)": -9.0, "CCSD(T)": -9.0}, "spread_across_methods_in_powers_of_ten": 2.7, "in_ωB97M-V": {"set_by": "the saddle", "ΔH_kJ_per_mol": 287, "log10_of_the_prefactor_of_exp(−ΔH/RT)_per_s": 13.5}}}, "species": [{"species": "GeCl3(NHiPr)", "name": "trichloro(isopropylamino)germane", "formula": "C3H8Cl3GeN", "spin": "singlet", "starts_relaxed": {"by the learned potential": 24, "by DFT, until clearly higher": 3}, "in_PBE0-D3(BJ)": {"bonds_to_the_centre": [{"ligand": "Cl", "count": 2, "distances_Å": {"Ge–Cl": 2.123}, "bond_order": 0.89, "relaxed_force_constant_N_per_m": 266, "ligand's_intrinsic_charge_e": -0.28}, {"ligand": "Cl", "count": 1, "distances_Å": {"Ge–Cl": 2.144}, "bond_order": 0.83, "relaxed_force_constant_N_per_m": 239, "ligand's_intrinsic_charge_e": -0.31}, {"ligand": "NHiPr", "count": 1, "distances_Å": {"Ge–N": 1.787}, "bond_order": 0.93, "relaxed_force_constant_N_per_m": 363, "ligand's_intrinsic_charge_e": -0.23}], "angles_degrees": {"Cl–Ge–Cl": [106, 107, 111], "Cl–Ge–N": [108, 109, 117]}, "centre's_charge_e": {"intrinsic": 1.12, "Bader": 2.04}, "dipole_moment_D": 2.91, "highest_filled_level_eV": -7.7, "orbital_gap_eV": 6.17, "zero_point_energy_kJ_per_mol": 302.4, "entropy_at_298_K_J_per_mol_K": 456, "strongest_harmonic_infrared_bands_[cm⁻¹,km/mol]": [[436, 48], [448, 86], [502, 74], [1150, 51], [1192, 55]], "atoms_Å": "Ge 0.000 0.000 0.000; Cl -1.006 1.405 -1.233; Cl 2.097 0.341 -0.026; Cl -0.283 -1.937 -0.873; C -0.873 -1.901 2.935; C -0.105 -0.598 2.779; C -0.139 0.228 4.054; N -0.596 0.220 1.670; H -0.828 -2.499 2.024; H -0.469 -2.495 3.756; H -1.925 -1.697 3.157; H 0.941 -0.830 2.554; H 0.260 -0.342 4.895; H -1.168 0.509 4.298; H 0.444 1.141 3.938; H -1.586 0.419 1.720"}}, {"species": "GeCl3(NH2)", "name": "aminotrichlorogermane", "formula": "H2Cl3GeN", "spin": "singlet", "starts_relaxed": {"by the learned potential": 24, "by DFT, until clearly higher": 4}, "in_PBE0-D3(BJ)": {"bonds_to_the_centre": [{"ligand": "Cl", "count": 1, "distances_Å": {"Ge–Cl": 2.138}, "bond_order": 0.84, "relaxed_force_constant_N_per_m": 249, "ligand's_intrinsic_charge_e": -0.31}, {"ligand": "Cl", "count": 2, "distances_Å": {"Ge–Cl": 2.12}, "bond_order": 0.89, "relaxed_force_constant_N_per_m": 270, "ligand's_intrinsic_charge_e": -0.28}, {"ligand": "NH2", "count": 1, "distances_Å": {"Ge–N": 1.799}, "bond_order": 0.92, "relaxed_force_constant_N_per_m": 350, "ligand's_intrinsic_charge_e": -0.27}], "angles_degrees": {"Cl–Ge–Cl": [107, 111], "Cl–Ge–N": [108, 115]}, "centre's_charge_e": {"intrinsic": 1.14, "Bader": 2.05}, "dipole_moment_D": 2.3, "highest_filled_level_eV": -8.66, "orbital_gap_eV": 7.01, "zero_point_energy_kJ_per_mol": 79.5, "entropy_at_298_K_J_per_mol_K": 373, "strongest_harmonic_infrared_bands_[cm⁻¹,km/mol]": [[434, 72], [451, 86], [574, 190], [3555, 37], [3656, 36]], "atoms_Å": "Ge 0.000 0.000 0.000; Cl -0.791 1.861 -0.691; Cl 0.526 0.261 2.037; Cl 1.718 -0.424 -1.166; N -1.116 -1.406 -0.116; H -1.947 -1.304 0.452; H -1.380 -1.628 -1.067"}}, {"species": "propene", "name": "propene", "formula": "C3H6", "smiles": "C=CC", "spin": "singlet"}], "run_times": ["search over shapes, conformers and spins, with the learned potential OrbMol-v2, 3 runs (7 to 16 atoms): 18 to 107 s each on 4 vCPUs (AMD EPYC).", "PBE0-D3(BJ) relaxations and vibrations, in the DFT code (16 atoms): 334 s on 8 vCPUs (AMD EPYC).", "single points in four functionals, with PBE0's charges and bond orders, in the DFT code, 2 runs (16 atoms): 101 to 165 s each on 8 vCPUs (AMD EPYC).", "PBE0-D3(BJ) relaxations and vibrations, in the DFT code, 2 runs (7 to 9 atoms): 12 to 306 s each on 4 vCPUs (AMD EPYC).", "single points in four functionals, with PBE0's charges and bond orders, in the DFT code, 2 runs (7 to 9 atoms): 27 to 87 s each on 4 vCPUs (AMD EPYC).", "CCSD(T) in a triple-zeta basis, and MP2 in a quadruple-zeta one, in the DFT code, 2 runs (16 atoms): 382 to 446 s each on 16 vCPUs (AMD EPYC).", "CCSD(T) in a triple-zeta basis, and MP2 in a quadruple-zeta one, in the DFT code, 2 runs (7 to 9 atoms): 7 to 36 s each on 8 vCPUs (AMD EPYC).", "search for the saddle point, with the learned potential OrbMol-v2 (16 atoms): 378 s on 4 vCPUs (AMD EPYC).", "PBE0-D3(BJ) saddle search and vibrations, in the DFT code (16 atoms): 192 s on 8 vCPUs (AMD EPYC)."]}